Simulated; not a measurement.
{"title": "On bare bixbyite Y₂O₃(111), one Y atom takes 3 dmae", "sort": "removal by an acid", "process": "A model of a step in thermal atomic layer etching. Materials and reagents are varied systematically, so this pair needn't be a known or workable etch.", "surface": "bare bixbyite Y₂O₃(111). The reacting atom is one of the top Y atoms, chosen for its low coordination. It starts with 5 O as neighbours.", "notation": "Each energy is that of its equation's right side less the left, so it's negative where energy is released. What isn't in square brackets is a gas. dmae is 2-dimethylaminoethoxide.", "series": [{"series": "On oxides, a metal atom takes 3 dmae", "what_changes": "the surface", "here": "bare bixbyite Y₂O₃(111)"}, {"series": "On the (111) face of a bixbyite oxide, a metal atom takes 3 dmae", "what_changes": "the compound", "here": "Y₂O₃"}, {"series": "On bare bixbyite Y₂O₃(111), one Y atom takes 3 of an anionic ligand", "what_changes": "the ligand", "here": "dmae"}, {"series": "On bare bixbyite Y₂O₃(111), one Y atom takes one dmae after another", "what_changes": "their number", "here": 3}, {"series": "On oxides, a metal atom takes as many dmae as its valence", "what_changes": "the surface", "here": "bare bixbyite Y₂O₃(111)"}], "method": {"slab": "The slab was cut from the bulk crystal, with 3 trilayers, of which the lowest is held. Its back is bare and relaxed. For this record DFT relaxed all but the 40 held atoms of the slab's 120 (Y₄₈O₇₂), in a periodic cell of 14.97 by 14.97 Å at 120° (1.94 nm²) that is 27.5 Å high.", "dft": "Plane-wave PAW DFT in our DFT code, with a cutoff of 570 eV (around which the plane waves fade out), the Γ point alone, Gaussian smearing of 0.02 eV and a dipole correction. Each gas is one molecule in a box, at the same cutoff. Structures were converged on r²SCAN+rVV10's own forces, to 0.03 eV/Å unless a doubt says otherwise, by our optimiser, in which a learned potential only chooses the next point. Each energy is then a single point with a search for lower electronic states, magnetic ones included. The values in HSE06-D3(BJ), rev-vdW-DF2, RPBE and ωB97M-V are such single points on r²SCAN+rVV10's structures, and not those methods' own minima or saddles. RPBE has no dispersion term, so can put a state that dispersion binds, as it does a large adsorbed molecule, far too high.", "search": "Each changed surface was searched with the potential PET-MAD-S 1.6, learned from r²SCAN without spin, with D3(BJ) added, in 480 to 960 relaxations from random starts, short hot dynamics, ligands placed anew, hops of anions and hops of protons. Only forms in which every ligand is whole and bonded to the reacting atom, and no other metal atom has moved by over 1.6 Å, were counted. Those counts include a deeper search, from new starts and with more moves of anions, for the surface with 2 dmae on its Y atom and 2 H on its O atoms, the surface with 3 dmae on its Y atom and 3 H on its O atoms and the surface without its Y atom and with 3 H in its place. The vacancy was also searched without the limit on moves, which gained 0.1 eV at most. Molecules' shapes and spins were searched with the learned potential OrbMol-v2. DFT relaxed the lowest one or few of each, and its own lowest is given. A lower form may exist.", "crystal": "The bulk crystal is Y₂O₃ in the space group Ia-3, relaxed in r²SCAN+rVV10, with a 3×3×3 mesh of k-points."}, "known_errors": ["This sort missed our check against whether acetylacetone etches oxide powders continuously, a little or not at all, which tests only an order. Over 9 cases, the energy of an atom's whole removal from one flat face in r²SCAN+rVV10 put 7 of 20 like pairs (35%) in the measured order, where the mark was 75% and chance gives 50%. So these energies alone don't tell which oxides an acid etches. No other acid was tested. Split afterwards, 4 of 6 pairs of one valence were right, but only 3 of the other 14. The likely reason is that these energies lack the entropy of the gas that is used up, and so favour a metal that takes more ligands.", "A search with twice the effort and another seed led DFT to a form of one of the changed surfaces over 0.1 eV lower in 11 of 46 repeated cases (by up to 1.33 eV). Those repeats were made without any deeper search. On halides, slabs with 1.5 to 2.1 times the atoms changed 12 cases' energies by 0.076 eV on average (2.1% of their mean size), and by at most 0.22. VASP, on the same structures and where it found the same total moments, changed 26 cases' energies by 0.035 eV on average (1.3% of their mean size), and by at most 0.18. A finer k-mesh changed 24 cases' energies by 0.007 eV on average (0.2% of their mean size), and by at most 0.08.", "With two or more ligands on the atom, one search alone can miss a far lower form. ", "Molecules and crystals passed our check of the changes between like cases, against measured or tabulated enthalpies, which include the vibrations that these energies lack. r²SCAN+rVV10's mean errors, with their shares of the enthalpies' mean size, were 0.17 eV (5%) for 19 sublimations of halides, 0.10 eV (9%) for 13 gaseous dimers and adducts, 0.31 eV (33%) for 9 gas reactions that each exchange two to four F for Cl (half of it from InF₃ alone) and 0.33 eV (35%) for 4 reactions that form gaseous acetylacetonates. In the first two groups its values mostly lie above the enthalpies. On r²SCAN+rVV10's structures the four shares were 4, 8, 50 and 52% in HSE06-D3(BJ); 11, 10, 39 and 46% in rev-vdW-DF2; 43, 42, 41 and 53% in RPBE; 4, 5, 35 and 24% in ωB97M-V.", "Energies are electronic ones, extrapolated to no smearing, with no zero-point, thermal or entropy terms and no spin–orbit coupling. They hold for this slab and coverage, and the slab's size wasn't varied for this case.", "These are differences between minima. No barrier was calculated, nor any decomposition of the ligands, and each gas is the one written molecule, though some would condense or form larger ones."], "values": [{"quantity": "energy to take up the last ligand from its acid", "definition": "[the surface with 2 dmae on its Y atom and 2 H on its O atoms] + Hdmae → [the surface with 3 dmae on its Y atom and 3 H on its O atoms]", "eV": {"r²SCAN+rVV10": -2.01, "HSE06-D3(BJ)": -1.94, "rev-vdW-DF2": -1.69, "RPBE": -0.2, "ωB97M-V": -2.14}, "agreement": "The 4 methods with dispersion agree on the sign, and span 0.45 eV, or 22% of r²SCAN+rVV10's value. RPBE, without dispersion, has the same sign as r²SCAN+rVV10."}, {"quantity": "energy for the atom to leave with its ligands", "definition": "[the surface with 3 dmae on its Y atom and 3 H on its O atoms] → [the surface without its Y atom and with 3 H in its place] + Y(dmae)₃", "eV": {"r²SCAN+rVV10": 6.82, "HSE06-D3(BJ)": 6.97, "rev-vdW-DF2": 6.02, "RPBE": 2.73, "ωB97M-V": 7.25}, "agreement": "The 4 methods with dispersion agree on the sign, and span 1.23 eV, or 18% of r²SCAN+rVV10's value. RPBE, without dispersion, has the same sign as r²SCAN+rVV10."}, {"quantity": "energy of the whole removal from this site", "definition": "[the starting surface] + 3 Hdmae → [the surface without its Y atom and with 3 H in its place] + Y(dmae)₃", "eV": {"r²SCAN+rVV10": -0.36, "HSE06-D3(BJ)": -0.12, "rev-vdW-DF2": -0.3, "RPBE": 0.29, "ωB97M-V": -0.28}, "agreement": "The 4 methods with dispersion agree on the sign, and span 0.24 eV, or 67% of r²SCAN+rVV10's value. RPBE, without dispersion, has the opposite sign to r²SCAN+rVV10."}, {"quantity": "energy of the whole removal from the bulk crystal", "definition": "[one Y atom's share of the bulk crystal] + 3 Hdmae → Y(dmae)₃ + 1.5 H₂O", "eV": {"r²SCAN+rVV10": 1.05, "HSE06-D3(BJ)": 1.28, "rev-vdW-DF2": 0.95, "RPBE": 1.17, "ωB97M-V": 1.1}, "agreement": "The 4 methods with dispersion agree on the sign, and span 0.33 eV, or 31% of r²SCAN+rVV10's value. RPBE, without dispersion, has the same sign as r²SCAN+rVV10."}], "notes": ["In the search for the surface with 2 dmae on its Y atom and 2 H on its O atoms, the learned potential met a form 1.02 eV below its own lowest, in which a ligand was no longer bonded to the reacting atom, and which DFT didn't calculate. That form was passed over, so the state may be metastable.", "With 2 dmae, 2 of the surface's own O have changed site. That state's energy includes this, on which the methods can differ much.", "In the search for the surface with 3 dmae on its Y atom and 3 H on its O atoms, the learned potential met a form 0.89 eV below its own lowest, in which a ligand was no longer bonded to the reacting atom, and which DFT didn't calculate. That form was passed over, so the state may be metastable.", "With 3 dmae, 3 of the surface's own O have changed site. That state's energy includes this, on which the methods can differ much."], "states": {"about": "All of these are r²SCAN+rVV10's, unless a key names another method. An atom's number is its place in the cell, and a bonded neighbour is any atom within about 1.3 times the sum of the covalent radii. A slab's gap and edges are those of the whole thin slab at its k-points, surface states and underside included, so they aren't the material's own. Where a molecule has no bound empty level, its LUMO is a state of its box. The dipole is the whole cell's, and is positive where its positive end is on top. Numbers differ from state to state. Positions are those of the reacting atom, its ligands and their bonded neighbours, or of the atoms around a vacancy, with the vacuum along +z.", "each": [{"state": "the starting surface", "formula": "Y₄₈O₇₂", "bonded_neighbours_Å": {"Y106": "O115 2.18, O80 2.20, O111 2.24, O109 2.24, O88 2.40"}, "bonds_that_tie_it_to_the_surface_Å": {"Y106": [2.18, 2.2, 2.24, 2.24, 2.4]}, "bader_charges_e": {"Y106": 2.19}, "gap_eV": {"r²SCAN+rVV10": 3.51, "HSE06-D3(BJ)": 4.38}, "band_edges_from_the_vacuum_eV": {"r²SCAN+rVV10": {"highest_filled": -5.7, "lowest_empty": -2.19}, "HSE06-D3(BJ)": {"highest_filled": -6.37, "lowest_empty": -1.99}}, "dipole_e_Å": 0.0, "positions_Å": "O80 9.28 3.36 11.06; O88 9.46 0.75 12.39; Y106 9.36 3.00 13.22; O109 7.29 2.23 13.59; O111 9.39 5.20 13.59; O115 11.37 2.33 13.72"}, {"state": "the surface with 2 dmae on its Y atom and 2 H on its O atoms", "formula": "Y₄₈C₈H₂₂N₂O₇₄", "other_starts_relaxed_by_dft_lie_higher_by_eV": [0.0, 0.23], "bonded_neighbours_Å": {"Y106": "O115 2.08, O80 2.13, O109 2.22, O122 2.39, O139 2.40, C123 3.00", "H121": "O111 0.96", "H138": "O88 0.96"}, "bonds_that_tie_it_to_the_surface_Å": {"Y106": [2.08, 2.13, 2.22]}, "ligands'_bonds_to_metal_atoms_Å": ["dmae: O122–Y101 2.58, O122–Y104 2.50, O122–Y106 2.39, N125–Y104 2.70", "dmae: O139–Y99 2.55, O139–Y106 2.40, O139–Y107 2.51, N142–Y99 2.60"], "rise_from_its_starting_place_Å": -0.04, "bader_charges_e": {"Y106": 2.17, "O122": -1.3, "N125": -1.07, "O139": -1.31, "N142": -1.08, "sum over the ligands": -1.63}, "gap_eV": {"r²SCAN+rVV10": 3.56, "HSE06-D3(BJ)": 4.42}, "dipole_e_Å": 0.96}, {"state": "the surface with 3 dmae on its Y atom and 3 H on its O atoms", "formula": "Y₄₈C₁₂H₃₃N₃O₇₅", "other_starts_relaxed_by_dft_lie_higher_by_eV": [0.06, 0.1, 2.01, 2.03, 2.06, 2.09], "bonded_neighbours_Å": {"Y106": "O80 2.11, O115 2.14, O123 2.28, O140 2.32, O156 2.39", "H121": "O111 0.96", "H122": "O88 0.96", "H139": "O109 0.96"}, "bonds_that_tie_it_to_the_surface_Å": {"Y106": [2.11, 2.14]}, "ligands'_bonds_to_metal_atoms_Å": ["dmae: O123–Y98 2.51, O123–Y103 2.58, O123–Y106 2.28, N126–Y103 2.85", "dmae: O140–Y99 2.66, O140–Y106 2.32, O140–Y107 2.53, N143–Y99 2.82", "dmae: O156–Y101 2.75, O156–Y104 2.46, O156–Y106 2.39, N159–Y104 2.61"], "rise_from_its_starting_place_Å": 0.02, "bader_charges_e": {"Y106": 2.2, "O123": -1.31, "N126": -1.06, "O140": -1.3, "N143": -1.06, "O156": -1.3, "N159": -1.08, "sum over the ligands": -2.44}, "gap_eV": {"r²SCAN+rVV10": 3.54, "HSE06-D3(BJ)": 4.36}, "band_edges_from_the_vacuum_eV": {"r²SCAN+rVV10": {"highest_filled": -4.53, "lowest_empty": -0.99}, "HSE06-D3(BJ)": {"highest_filled": -5.17, "lowest_empty": -0.81}}, "dipole_e_Å": 1.25, "positions_Å": "O80 9.28 3.46 11.20; O88 16.78 5.24 14.35; Y98 13.38 3.12 12.89; Y99 7.56 -0.30 13.24; Y101 11.37 6.69 13.10; Y103 11.49 -0.05 13.46; Y104 7.54 6.70 13.28; Y106 9.34 2.93 13.24; Y107 5.23 3.41 13.14; O109 9.54 -1.25 14.38; O111 11.25 8.81 14.36; O115 9.49 0.93 12.52; H121 11.41 8.94 15.30; H122 16.67 5.33 15.30; O123 11.35 2.42 14.19; C124 11.93 2.76 15.45; C125 11.55 1.75 16.51; N126 12.10 0.43 16.19; C127 13.55 0.42 16.45; C128 11.51 -0.61 17.02; H129 13.02 2.78 15.37; H130 11.63 3.77 15.76; H131 11.89 2.11 17.50; H132 10.46 1.67 16.55; H133 13.75 0.65 17.51; H134 13.93 -0.57 16.21; H135 14.07 1.14 15.82; H136 11.78 -0.49 18.08; H137 10.43 -0.59 16.94; H138 11.88 -1.58 16.67; H139 9.49 -1.44 15.32; O140 7.28 2.22 14.04; C141 6.86 2.34 15.39; C142 6.10 1.13 15.91; N143 6.89 -0.10 15.96; C144 7.96 0.03 16.95; C145 6.02 -1.20 16.38; H146 7.72 2.56 16.05; H147 6.18 3.20 15.52; H148 5.72 1.39 16.92; H149 5.24 0.97 15.26; H150 8.72 0.73 16.61; H151 8.42 -0.94 17.11; H152 7.57 0.38 17.93; H153 6.59 -2.14 16.35; H154 5.19 -1.27 15.68; H155 5.65 -1.05 17.40; O156 9.29 5.18 14.07; C157 9.39 5.02 15.47; C158 8.14 5.45 16.22; N159 7.72 6.80 15.89; C160 6.38 7.08 16.41; C161 8.65 7.81 16.37; H162 10.27 5.56 15.86; H163 9.56 3.96 15.75; H164 8.32 5.33 17.31; H165 7.32 4.80 15.94; H166 6.06 8.05 16.04; H167 5.69 6.32 16.03; H168 6.37 7.08 17.51; H169 8.26 8.80 16.12; H170 8.79 7.74 17.46; H171 9.63 7.70 15.89"}, {"state": "Hdmae", "formula": "C₄H₁₁NO", "bonded_neighbours_Å": {"H1": "O2 0.97"}, "bader_charges_e": {"H1": 0.57, "O2": -1.14, "N5": -1.05}}, {"state": "the surface without its Y atom and with 3 H in its place", "formula": "Y₄₇H₃O₇₂", "other_starts_relaxed_by_dft_lie_higher_by_eV": [0.07, 0.17], "bonded_neighbours_Å": {"H120": "O108 0.97", "H121": "O110 0.96", "H122": "O114 0.96", "O80": "Y60 2.18, Y53 2.19, Y68 2.25", "O108": "H120 0.97, Y106 2.28, Y99 2.29", "O88": "Y99 2.20, Y68 2.22, Y103 2.22", "O114": "H122 0.96, Y103 2.25, Y98 2.29", "O110": "H121 0.96, Y104 2.28, Y101 2.30"}, "gap_eV": {"r²SCAN+rVV10": 3.47, "HSE06-D3(BJ)": 4.33}, "dipole_e_Å": 0.17, "positions_Å": "O80 9.27 3.40 10.96; O88 9.50 0.53 12.39; O108 7.21 2.18 13.59; O110 9.44 5.61 14.13; O114 11.70 2.14 14.16; H120 8.04 2.54 13.25; H121 9.41 4.77 14.59; H122 11.26 2.61 14.87"}, {"state": "Y(dmae)₃", "formula": "YC₁₂H₃₀N₃O₃", "other_starts_relaxed_by_dft_lie_higher_by_eV": [0.07], "bonded_neighbours_Å": {"Y1": "O18 2.13, O2 2.13, O34 2.15, N37 2.51, N5 2.60, N21 2.66"}, "bader_charges_e": {"Y1": 2.19, "O2": -1.26, "N5": -1.08, "O18": -1.27, "N21": -1.07, "O34": -1.26, "N37": -1.09}, "homo_lumo_gap_eV": {"r²SCAN+rVV10": 4.81, "HSE06-D3(BJ)": 5.3}, "positions_Å": "Y1 10.20 9.94 9.68; O2 10.36 10.57 7.65; C3 11.50 11.09 7.07; C4 12.58 11.31 8.12; N5 12.71 10.13 9.01; C6 13.15 8.96 8.24; C7 13.65 10.43 10.08; H8 11.32 12.06 6.58; H9 11.89 10.42 6.27; H10 12.29 12.14 8.77; H11 13.56 11.55 7.67; H12 14.11 9.15 7.73; H13 12.40 8.69 7.50; H14 13.29 8.11 8.92; H15 14.63 10.73 9.68; H16 13.25 11.24 10.69; H17 13.80 9.55 10.70; O18 8.98 8.21 9.83; C19 8.82 7.44 10.97; C20 9.59 8.06 12.14; N21 10.96 8.45 11.74; C22 11.61 9.14 12.86; C23 11.74 7.26 11.37; H24 9.16 6.41 10.81; H25 7.77 7.36 11.29; H26 9.63 7.38 13.00; H27 9.10 8.98 12.46; H28 12.63 9.40 12.59; H29 11.06 10.06 13.06; H30 11.63 8.51 13.76; H31 12.77 7.55 11.17; H32 11.74 6.51 12.18; H33 11.31 6.80 10.48; O34 10.46 11.53 11.09; C35 9.62 12.64 11.15; C36 8.67 12.67 9.95; N37 8.11 11.33 9.71; C38 7.24 10.91 10.81; C39 7.38 11.28 8.45; H40 10.19 13.59 11.14; H41 9.04 12.66 12.08; H42 9.24 12.92 9.05; H43 7.87 13.41 10.08; H44 6.38 11.58 10.92; H45 7.80 10.90 11.75; H46 6.88 9.89 10.61; H47 6.51 11.96 8.46; H48 8.05 11.54 7.63; H49 7.02 10.26 8.28"}, {"state": "H₂O", "formula": "H₂O", "bonded_neighbours_Å": {"H1": "O2 0.96"}, "bader_charges_e": {"H1": 0.57, "O2": -1.14}}]}, "run_times": ["r²SCAN+rVV10 relaxation in our DFT code, with the learned potential PET-MAD choosing the steps, 19 runs (120 to 171 atoms): 65 to 577 s each on 16 vCPUs (AMD EPYC, Intel Xeon, Intel Xeon 6975P-C).", "r²SCAN+rVV10 single point in our DFT code, with a search for lower electronic states, 19 runs (120 to 171 atoms): 119 to 410 s each on 16 vCPUs (AMD EPYC, Intel Xeon, Intel Xeon 6975P-C, Intel Xeon Platinum 8488C).", "search for low forms with the learned potential PET-MAD and D3(BJ), 9 runs (122 to 171 atoms): 1,573 to 9,372 s each on 16 vCPUs (AMD EPYC, Intel Xeon).", "search for low forms with the learned potential PET-MAD and D3(BJ) (120 atoms): 2,345 s on 32 vCPUs (AMD EPYC).", "rev-vdW-DF2 single point in our DFT code, with a search for lower electronic states, 5 runs (120 to 171 atoms): 70 to 165 s each on 16 vCPUs (AMD EPYC, AMD EPYC 9755).", "RPBE single point in our DFT code, with a search for lower electronic states, 5 runs (120 to 171 atoms): 60 to 111 s each on 16 vCPUs (AMD EPYC, AMD EPYC 9755, Intel Xeon).", "HSE06-D3(BJ) single point in our DFT code, with a search for lower electronic states, 3 runs (120 to 122 atoms): 18 to 21 s each on one H200.", "ωB97M-V single point in our DFT code, with a search for lower electronic states, 2 runs (120 to 122 atoms): 44 to 51 s each on one H200.", "HSE06-D3(BJ) single point in our DFT code, with a search for lower electronic states, 2 runs (154 to 171 atoms): 26 to 29 s each on one H100.", "ωB97M-V single point in our DFT code, with a search for lower electronic states, 3 runs (122 to 171 atoms): 59 to 83 s each on one H100.", "search for a molecule's low forms with the learned potential OrbMol-v2, 3 runs (3 to 49 atoms): 8 to 304 s each on 8 vCPUs (AMD EPYC).", "r²SCAN+rVV10 relaxation of a molecule in our DFT code, with the learned potential OrbMol-v2 choosing the steps, 4 runs (3 to 49 atoms): 14 to 103 s each on 16 vCPUs (AMD EPYC).", "r²SCAN+rVV10 single point of a molecule in our DFT code, with a search for lower electronic states, 2 runs (3 to 17 atoms): 32 to 51 s each on 8 vCPUs (AMD EPYC).", "rev-vdW-DF2 single point of a molecule in our DFT code, with a search for lower electronic states, 2 runs (3 to 17 atoms): 18 to 31 s each on 8 vCPUs (AMD EPYC).", "RPBE single point of a molecule in our DFT code, with a search for lower electronic states, 2 runs (3 to 17 atoms): 11 to 18 s each on 8 vCPUs (AMD EPYC).", "HSE06-D3(BJ) single point of a molecule in our DFT code, with a search for lower electronic states (17 atoms): 17 s on one H200.", "ωB97M-V single point of a molecule in our DFT code, with a search for lower electronic states (17 atoms): 19 s on one H200.", "r²SCAN+rVV10 single point of a molecule in our DFT code, with a search for lower electronic states, 2 runs (49 atoms): 156 to 181 s each on 16 vCPUs (AMD EPYC 9755, Intel Xeon 6975P-C).", "rev-vdW-DF2 single point of a molecule in our DFT code, with a search for lower electronic states (49 atoms): 92 s on 16 vCPUs (Intel Xeon 6975P-C).", "RPBE single point of a molecule in our DFT code, with a search for lower electronic states (49 atoms): 54 s on 16 vCPUs (AMD EPYC 9755).", "HSE06-D3(BJ) single point of a molecule in our DFT code, with a search for lower electronic states (49 atoms): 14 s on one H100.", "ωB97M-V single point of a molecule in our DFT code, with a search for lower electronic states (49 atoms): 44 s on one H100.", "HSE06-D3(BJ) single point of a molecule in our DFT code, with a search for lower electronic states (3 atoms): 20 s on 8 vCPUs (AMD EPYC).", "ωB97M-V single point of a molecule in our DFT code, with a search for lower electronic states (3 atoms): 66 s on 8 vCPUs (AMD EPYC).", "r²SCAN+rVV10 single point of the bulk crystal in our DFT code, with a search for lower electronic states (40 atoms): 28 s on 16 vCPUs (AMD EPYC).", "rev-vdW-DF2 single point of the bulk crystal in our DFT code, with a search for lower electronic states (40 atoms): 12 s on 16 vCPUs (AMD EPYC).", "RPBE single point of the bulk crystal in our DFT code, with a search for lower electronic states (40 atoms): 16 s on 16 vCPUs (AMD EPYC).", "HSE06-D3(BJ) single point of the bulk crystal in our DFT code, with a search for lower electronic states (40 atoms): 26 s on one H200.", "ωB97M-V single point of the bulk crystal in our DFT code, with a search for lower electronic states (40 atoms): 66 s on one H200."]}